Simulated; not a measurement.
{"formula": "Cs2TlIrBr6", "space_group": "Fm-3m", "property": "orbital make-up of the electronic states", "method": {"name": "r²SCAN+rVV10, with Löwdin's projections of the states", "program": "our DFT code", "known_error": "In our tests on 61 crystals, our DFT code and VASP agreed within 0.05 eV on a centre and 1 point on a share nine times in ten, but another choice of orbitals often changes a share by 10 to 60% of itself, and typically moves a centre by 0.1 eV, or by 0.3 for an early metal's d and 0.7 for a metal's p."}, "notes": ["Our DFT code projects the states on free atoms' orbitals, made orthogonal by Löwdin's method, and our own script averages over energy, so counts and shares are approximate.", "A shell's centre is the mean energy of the middle 80% of its filled states, over all its element's atoms, and its marks are the means around their 10% and 90% points. Its count includes its share of the bonds, so a formally empty shell has one too.", "Energies are from the valence-band top, and states are counted down to −12 eV, or −17 for Cs 5p, Tl 6s, Tl 6p and Br 4p. A shell may have gaps between its marks, so its centre is a mean and needn't be a level. Weight in a distant band can pull a mark far out, and the centre too.", "The shares of the highest filled and the lowest empty state are means over any states that are degenerate with them. Those within 0.3 eV can differ, since a flatter band nearby can outweigh that state.", "The rest of the states lies in shells that aren't named, such as most elements' outer s, or in no orbital, as between the atoms. Most metals' empty p shells aren't projected on, so their neighbours' counts and shares take in part of that weight.", "The empty d shell of Cs isn't projected on, so the other atoms' shares take in part of that weight.", "These states are calculated without spin–orbit coupling, which would split Br 4p, Cs 5p, Ir 5d and Tl 6p.", "The remaining notes are on the crystal's structure and ground state.", "In our tests on compounds of Rh, Ir, Pd, Pt or Au with oxygen or a halogen, the gap in r²SCAN+rVV10 was typically 30 to 50% narrower than HSE06's, which may itself be too wide.", "With spin–orbit coupling a gap in r²SCAN+rVV10 is usually too narrow, so it needn't be nearer the real one than the gap without."], "values": {"filled_shells": {"Cs 5p": {"electrons_per_atom": 6.0, "centre_eV": -7.56, "lower_mark_eV": -7.6, "upper_mark_eV": -7.5}, "Tl 6s": {"electrons_per_atom": 1.9, "centre_eV": -4.2, "lower_mark_eV": -6.3, "upper_mark_eV": -1.0}, "Tl 6p": {"electrons_per_atom": 1.0, "centre_eV": null, "lower_mark_eV": null, "upper_mark_eV": -1.5}, "Ir 5d": {"electrons_per_atom": 7.6, "centre_eV": -1.87, "lower_mark_eV": -4.3, "upper_mark_eV": -0.1}, "Br 4p": {"electrons_per_atom": 5.4, "centre_eV": -2.38, "lower_mark_eV": -4.5, "upper_mark_eV": -0.9}}, "shares_within_0.3_eV_of_the_valence_band_top_percent": {"Ir 5d": 64, "Br 4p": 33, "the rest": 2}, "shares_within_0.3_eV_of_the_conduction_band_bottom_percent": {"Ir 5d": 44, "Br 4p": 26, "Tl 6p": 19, "the rest": 10}, "shares_of_the_highest_filled_state_percent": {"Ir 5d": 63, "Br 4p": 37, "the rest": 1}, "shares_of_the_lowest_empty_state_percent": {"Ir 5d": 46, "Br 4p": 23, "Tl 6p": 21, "the rest": 10}}, "structure": {"cell": {"a": 11.093}, "sites": [["Cs", "8c", 0.25, 0.25, 0.25], ["Tl", "4a", 0, 0, 0], ["Ir", "4b", 0.5, 0.5, 0.5], ["Br", "24e", 0.2749, 0, 0]], "relaxed_in": "r²SCAN+rVV10", "starting_structure": "a calculated one from the Open Quantum Materials Database"}, "ground_state": {"method": "r²SCAN+rVV10", "program": "our DFT code", "energy_above_hull_meV_per_atom": 14, "magnetic_order": "none"}, "notes_on_the_results": {"notes": ["Part of Tl 6p lies far down, among the s bands, which pull its lower mark down to −14.7 eV, and can pull its centre too, which comes out at −6.25 eV, so neither is given as a value.", "The highest energy at which Cs 5p holds most of the states is −7.50 eV, and the next band begins 0.80 eV above that."]}, "run_times": {"this_property": ["Our DFT code, r²SCAN+rVV10 single point with density of states (10 atoms, 4×4×4 k-mesh, 9×9×9 k-mesh for the density of states): 12 s on 16 vCPUs (Intel Xeon)."]}}